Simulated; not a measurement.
{"formula": "TlMoF6", "space_group": "C2/m", "property": "orbital make-up of the electronic states", "method": {"name": "r²SCAN+U (U = 2.7 eV on Mo), with Löwdin's projections of the states", "program": "our DFT code", "known_error": "In our tests on eleven compounds of Cr to Ni, VASP's U, which acts on other orbitals than our DFT code's, gave the d states 1 to 9 points more of the valence edge, in one made the lowest empty state another band's, and moved the d states' centre up by up to 0.4 eV and the anion's p down by up to 0.6 in the five where those were compared, while another choice of orbitals often changes a share by 10 to 60% of itself."}, "notes": ["Our DFT code projects the states on free atoms' orbitals, made orthogonal by Löwdin's method, and our own script averages over energy, so counts and shares are approximate.", "A shell's centre is the mean energy of the middle 80% of its filled states, over all its element's atoms, and its marks are the means around their 10% and 90% points. Its count includes its share of the bonds, so a formally empty shell has one too.", "What a shell has below the lowest energy that is counted, as in the 2s bands of N, O and F, is left out, so its count can be short.", "Energies are from the valence-band top, and states are counted down to −12 eV, or −17 for Tl 6s. A shell may have gaps between its marks, so its centre is a mean and needn't be a level. Weight in a distant band can pull a mark far out, and the centre too.", "The U lowers the filled states of the shell that it acts on and raises the empty ones, so these figures depend on its size.", "The shares of the highest filled and the lowest empty state are means over any states that are degenerate with them. Those within 0.3 eV can differ, since a flatter band nearby can outweigh that state.", "The rest of the states lies in shells that aren't named, such as most elements' outer s, or in no orbital, as between the atoms. Most metals' empty p shells aren't projected on, so their neighbours' counts and shares take in part of that weight.", "These states are calculated without spin–orbit coupling, which would split Tl 6p.", "The remaining notes are on the crystal's structure and ground state.", "The gap in r²SCAN+U may be too narrow, but a U on Mo or W can also open a gap in a crystal that is really a metal.", "r²SCAN+U can choose the wrong magnetic order, or give one to a crystal that really has none.", "A U can give moments to a compound with one d electron that really has none, as it does the metal SrVO₃, and VO₂, whose ions really pair.", "With a U, an order of the d orbitals can distort a crystal far more than it really does."], "caution": "The crystal's structure or ground state is in some doubt; see the notes after the results.", "structure": {"cell": {"a": 6.875, "b": 7.851, "c": 5.019, "beta": 101.13}, "sites": [["Tl", "2a", 0, 0, 0], ["Mo", "2d", 0, 0.5, 0.5], ["F", "4i", 0.2396, 0, 0.5816], ["F", "8j", 0.0847, 0.3279, 0.7568]], "relaxed_in": "r²SCAN+U (U = 2.7 eV on Mo)", "starting_structure": "a calculated one, made by putting other elements into a structure from the Materials Project or the Crystallography Open Database and relaxing it with the learned potential PET-OMat"}, "values": {"filled_shells": {"Tl 6s": {"electrons_per_atom": 1.9, "centre_eV": -2.44, "lower_mark_eV": -5.4, "upper_mark_eV": -1.8}, "Tl 6p": {"electrons_per_atom": 0.3, "centre_eV": -4.85, "lower_mark_eV": -6.8, "upper_mark_eV": -2.7}, "Mo 4d": {"electrons_per_atom": 3.1, "centre_eV": -5.55, "lower_mark_eV": -6.9, "upper_mark_eV": -0.3}, "F 2p": {"electrons_per_atom": 5.5, "centre_eV": -4.41, "lower_mark_eV": -6.3, "upper_mark_eV": -3.3}}, "shares_within_0.3_eV_of_the_valence_band_top_percent": {"Mo 4d": 51, "F 2p": 43, "Tl 6p": 1, "Tl 6s": 1, "the rest": 3}, "shares_within_0.3_eV_of_the_conduction_band_bottom_percent": {"Mo 4d": 68, "F 2p": 27, "Tl 6p": 1, "the rest": 4}, "shares_of_the_highest_filled_state_percent": {"Mo 4d": 48, "F 2p": 46, "Tl 6s": 4, "the rest": 2}, "shares_of_the_lowest_empty_state_percent": {"Mo 4d": 67, "F 2p": 26, "Tl 6p": 2, "the rest": 6}, "other_spins_edge_below_the_valence_band_top_eV": 1.51, "other_spins_edge_above_the_conduction_band_bottom_eV": 0.54, "top_and_bottom_have_opposite_spins": false}, "ground_state": {"method": "r²SCAN+U", "program": "our DFT code", "energy_above_hull_meV_per_atom": 6, "magnetic_order": "ferromagnetic", "kind_of_order_is_decided_in_this_method": false}, "notes_on_the_results": {"notes": ["The remaining notes are on the crystal's structure and ground state.", "The crystal's relaxation began in space group R-3m with 8 atoms in the primitive cell, and didn't keep that symmetry.", "The crystal lies 6 meV per atom above another structure of this formula, one built by analogy with a form of KCrF₆, in space group P-1.", "The magnetic order is undecided, since the lowest states are too close to rank with confidence.", "The gap depends on the order: in r²SCAN+U and on the same k-points, another state, with opposed spins and no net moment, has a gap that is 0.14 eV wider.", "The electrons with a U may settle in several states, and this is the lowest that a search found in this cell."]}, "run_times": {"this_property": ["Our DFT code, r²SCAN+U single point with density of states (8 atoms, 5×5×5 k-mesh, 11×11×11 k-mesh for the density of states, spin-polarised): 60 s on 16 vCPUs (Intel Xeon)."]}}